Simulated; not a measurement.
{"formula": "Y2Sc4Se9", "space_group": "P-3c1", "property": "electric field gradients and quadrupole couplings", "method": {"name": "r²SCAN+rVV10", "program": "dft", "known_error": "In our tests on 74 crystals, 83 quadrupole couplings of various elements lay typically 10% from the measured ones, and within 25% four times in five, though small ones can be far off."}, "notes": ["The gradients are for atoms at rest. Vzz is the tensor's principal value of largest size. A coupling is the size of eQVzz/h, for the isotope's tabulated quadrupole moment Q (Stone, IAEA, INDC(NDS)-0833, 2021). A site's number counts its element's sites in the structure's order.", "The remaining notes are on the crystal's structure and ground state.", "The gap in r²SCAN+rVV10 is typically 20 to 30% too narrow, by our tests."], "structure": {"cell": {"a": 6.867, "c": 18.722}, "sites": [["Y", "4c", 0, 0, 0.1512], ["Sc", "4d", "1/3", "2/3", 0.01], ["Sc", "4d", "1/3", "2/3", 0.3215], ["Se", "6f", 0.3225, 0, 0.25], ["Se", "12g", 0.0201, 0.3717, 0.9172]], "relaxed_in": "r²SCAN+rVV10", "starting_structure": "a calculated one from the Alexandria database"}, "values": {"sites": {"Y": {"Vzz_1e21_V_per_m2": 0.76, "asymmetry": 0.0}, "Sc1": {"Vzz_1e21_V_per_m2": -0.47, "asymmetry": 0.0, "Vzz_axis": "along c", "isotope": "45Sc", "quadrupole_coupling_size_MHz": 2.5, "highest_NQR_line_MHz": 0.536}, "Sc2": {"Vzz_1e21_V_per_m2": -0.23, "asymmetry": 0.0, "Vzz_axis": "along c", "isotope": "45Sc", "quadrupole_coupling_size_MHz": 1.25, "highest_NQR_line_MHz": 0.267}, "Se1": {"Vzz_1e21_V_per_m2": -6.76, "asymmetry": 0.4}, "Se2": {"Vzz_1e21_V_per_m2": -5.91, "asymmetry": 0.56}}}, "ground_state": {"method": "r²SCAN+rVV10", "program": "dft", "energy_above_hull_meV_per_atom": 52, "magnetic_order": "none"}, "run_times": {"this_property": ["r²SCAN+rVV10 single point with electric field gradients (30 atoms, 72 k-points): 29 s on 16 vCPUs (Intel Xeon)."]}}